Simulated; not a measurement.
{"formula": "Cs3Rb(O2)4", "space_group": "I-42m", "property": "Bader charges", "method": {"name": "r²SCAN+rVV10, with Bader's analysis of the density", "program": "our DFT code", "known_error": "In our tests on over 100 crystals, our DFT code's and VASP's mean charges of an element differed by 0.01 e in the median, and by about 0.3 e at most, in perchlorates, where our DFT code's match a calculation with all the electrons."}, "notes": ["A Bader charge is not an oxidation state: in a salt it's usually smaller, and in an alloy it also counts how the atoms share the space.", "Our own script averages the atoms' charges, and gives any maximum of the density on a bond between two like atoms of a non-metal or metalloid to those atoms.", "The remaining notes are on the crystal's structure and ground state.", "Where the moments lie on non-metals, the gap in r²SCAN+rVV10 can be far narrower than a hybrid functional's.", "r²SCAN+rVV10 can choose the wrong magnetic order, or give one to a crystal that really has none."], "caution": "The crystal's structure or ground state is in some doubt; see the notes after the results.", "values": {"mean_charges_e": {"Cs": 0.88, "Rb": 0.9, "O": -0.44}, "mean_basin_volumes_Å3": {"Cs": 36.8, "Rb": 28.1, "O": 17.2}}, "structure": {"cell": {"a": 8.066, "c": 8.543}, "sites": [["Cs", "2a", 0, 0, 0], ["Cs", "4d", 0, 0.5, 0.25], ["Rb", "2b", 0, 0, 0.5], ["O", "8i", 0.1741, 0.1741, 0.2631], ["O", "8i", 0.2431, 0.2431, 0.3891]], "relaxed_in": "r²SCAN+rVV10", "starting_structure": "a calculated one from the Alexandria database"}, "ground_state": {"method": "r²SCAN+rVV10", "program": "our DFT code", "energy_above_hull_meV_per_atom": 58, "magnetic_order": "antiferromagnetic", "kind_of_order_is_decided_in_this_method": false}, "notes_on_the_results": {"notes": ["The remaining notes are on the crystal's structure and ground state.", "The magnetic order is undecided, since the lowest states are too close to rank with confidence.", "The gap depends on the order: in r²SCAN+rVV10 and on the same k-points, another state, with a net moment of 2.0 μB per formula unit, has a gap that is 0.15 eV narrower."]}, "run_times": {"this_property": ["Our DFT code, r²SCAN+rVV10 single point with Bader charges (24 atoms, 96 k-points, spin-polarised): 38 s on 16 vCPUs (Intel Xeon)."]}}